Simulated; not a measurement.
{"formula": "CsRb2WCl8", "space_group": "P-1", "property": "relaxed structure and formation energy", "method": {"name": "r²SCAN+U+rVV10 (U = 3 eV on W)", "program": "dft", "known_error": "On oxides and halides with a U in our tests, it missed measured formation enthalpies by 0.03 eV per atom and volumes by 2% on average. Its competing phases and elements may have used any of our builds. Put on one zero, their energies agreed within 0.13 meV per atom in nine of ten, but about one magnetic run in fifty ended in another state."}, "notes": ["A learned potential took the relaxation's first steps, and DFT finished it. No distortion of lower symmetry was looked for, except any that an order of spins or orbitals brings, so the crystal may be unstable against one.", "The values with spin–orbit coupling rest on a further run, with no atom moved and the spins started along c. All the others leave it out.", "The hull is built from a list of measured and predicted phases of these elements, in the same method. Most of those were relaxed by a learned potential and then loosely by DFT, which in a few left the potential's cell as it was.", "The energies of the metals with a U, and of O₂, F₂ and Cl₂, each have a shift that is fitted to measured formation enthalpies.", "A label such as Cl1 counts that element's sites, in the structure's order.", "The formation energy is relative to bcc Cs, bcc Rb, W's fitted energy and Cl₂'s fitted energy.", "Our list of phases has no other structure of this formula, so none was compared.", "Its gap is called direct or indirect in the zone of the magnetic cell, which is twice as large as the crystal's primitive cell and folds its bands.", "The formation energy isn't corrected for spin–orbit coupling.", "The magnetic orders were compared without spin–orbit coupling, which is strong on W, and can change which is lowest.", "r²SCAN+U+rVV10 can choose the wrong magnetic order, or give one to a crystal that really has none.", "A U can give moments to a compound with one d electron that really has none, as it does the metal SrVO₃, and VO₂, whose ions really pair.", "With a U, an order of the d orbitals can distort a crystal far more than it really does."], "caution": "Some of these results are doubtful; see the notes after them.", "values": {"formation_energy_eV_per_atom": -1.587, "energy_above_hull_meV_per_atom": 86, "band_gap_eV": 1.01, "gap_is_direct": true, "least_direct_gap_eV": 1.01, "density_g_per_cm3": 3.46, "volume_Å3_per_atom": 30.86, "magnetic_order": "antiferromagnetic", "kind_of_order_is_decided_in_this_method": true, "net_moment_μB_per_formula_unit": 0.0, "band_gap_with_spin_orbit_eV": 0.98, "dimensions_of_bonding": 3, "is_polar": false, "nearest_neighbours_Å": {"W–Cl": 2.32, "Rb–Cl": 3.16, "Cs–Cl": 3.29}, "neighbours": {"Cs": "8 Cl at 3.29 to 4.30 Å and 2 Rb at 4.08 Å [4 more Cl at 4.54 to 4.66 Å]", "Rb": "9 Cl at 3.16 to 3.61 Å", "W": "6 Cl (2 at 2.32, 2 at 2.35 and 2 at 2.36 Å) [WCl₆ octahedron]", "Cl1": "1 W at 2.32 Å and 2 Rb at 3.44 and 3.47 Å", "Cl2 and Cl3": "1 W at 2.35 to 2.36 Å, 2 Rb at 3.40 to 3.61 Å and 1 Cs at 3.56 to 3.93 Å", "Cl4": "3 Rb (1 at 3.16, 1 at 3.23 and 1 at 3.33 Å) and 2 Cs at 3.29 and 4.30 Å"}, "lowest_mixture_of_other_formulas": [{"formula": "Cs2WCl6", "space_group": "Fm-3m", "share_of_atoms": 0.375, "formation_energy_eV_per_atom": -1.737, "structure_is_from": "the Materials Project"}, {"formula": "Rb2WCl6", "space_group": "Fm-3m", "share_of_atoms": 0.375, "formation_energy_eV_per_atom": -1.689, "structure_is_from": "the Materials Project"}, {"formula": "RbCl3", "space_group": "Pnma", "share_of_atoms": 0.167, "formation_energy_eV_per_atom": -1.216, "structure_is_by_analogy": true}, {"formula": "RbCl", "space_group": "Pm-3m", "share_of_atoms": 0.083, "formation_energy_eV_per_atom": -2.226, "structure_is_from": "the Materials Project"}], "energy_above_that_mixture_meV_per_atom": 86}, "structure": {"cell": {"a": 5.665, "b": 6.857, "c": 9.808, "alpha": 84.46, "beta": 84.9, "gamma": 78.27}, "sites": [["Cs", "1a", 0, 0, 0], ["Rb", "2i", 0.2274, 0.4672, 0.2189], ["W", "1b", 0, 0, 0.5], ["Cl", "2i", 0.1739, 0.2588, 0.5537], ["Cl", "2i", 0.2491, 0.778, 0.6491], ["Cl", "2i", 0.2896, 0.9386, 0.3132], ["Cl", "2i", 0.3069, 0.3567, 0.9101]], "relaxed_in": "r²SCAN+U+rVV10 (U = 3 eV on W)", "before_relaxation": {"source": "a calculated one from the Alexandria database", "space_group": "P2/m", "cell": {"a": 5.962, "b": 10.231, "c": 7.754, "beta": 107.76}, "sites": [["Cs", "1a", 0, 0, 0], ["Rb", "2l", 0.5, 0.2296, 0.5], ["W", "1b", 0, 0.5, 0], ["Cl", "2m", 0.3951, 0, 0.7292], ["Cl", "2n", 0.3894, 0.5, 0.1918], ["Cl", "4o", 0.0917, 0.337, 0.8186]]}}, "notes_on_the_results": {"notes": ["The crystal's relaxation began in space group P2/m with 12 atoms in the primitive cell, and didn't keep that symmetry.", "The RbCl in the mixture lies 5 meV per atom below its usual form, which is in space group Fm-3m (COD 9009736).", "Occupations of the d shells' natural orbitals, out of 1 for each spin, with U = 3 eV on W: W, majority 0.98, 0.46, 0.44, 0.32, 0.31 and minority 0.43 × 2, 0.27, 0.26, 0.21.", "The electrons with a U may settle in several states, and this is the lowest that a search found in this cell. The orbitals with a U have less symmetry than the starting structure, and the atoms were free to follow.", "The gap in r²SCAN+U+rVV10 may be too narrow, but a U on Mo or W can also open a gap in a crystal that is really a metal."]}, "run_times": {"relaxation_and_ground_state": ["The learned potential PET-MAD, first guess at the structure, which DFT may not use (12 atoms): 16 s on 4 vCPUs (AMD EPYC).", "r²SCAN+U+rVV10 single point, 7 runs (12 atoms): from 20 s (40 k-points, light settings) to 41 s (24 k-points, spin-polarised) on 4 vCPUs (Intel Xeon), summing to 3.8 min.", "r²SCAN+U+rVV10 single point, 27 runs (spin-polarised): from 12 s (12 atoms, 32 k-points) to 49 s (12 atoms, 128 k-points) on 16 vCPUs, summing to 12 min.", "r²SCAN+U+rVV10 search for the lowest filling of the orbitals, 3 runs (spin-polarised, light settings): from 6.7 min (12 atoms, 8 k-points) to 13 min (12 atoms, 6 k-points) on 4 vCPUs (Intel Xeon), summing to 27 min.", "r²SCAN+U+rVV10 relaxation, 3 runs (12 atoms, spin-polarised): from 26 s (60 k-points, 2 steps) to 98 s (48 k-points, 18 steps) on 16 vCPUs (Intel Xeon), summing to 3.3 min.", "r²SCAN+U+rVV10 single point with band energies, 3 runs (24 atoms, spin-polarised): from 27 s (12 k-points, bands at 12 k-points) to 96 s (60 k-points, bands at 62 k-points) on 16 vCPUs (Intel Xeon), summing to 2.9 min.", "r²SCAN+U+rVV10+SOC single point with band energies (24 atoms, 12 k-points, bands at 12 k-points): 87 s on 16 vCPUs (Intel Xeon).", "Together these used 7.3 vCPU-hours."]}}